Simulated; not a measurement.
{"formula": "BaMnP2O7", "space_group": "P-1", "property": "surface energy and band edges", "of": {"face": "(0 1 0)", "termination": "2 O, with Mn at 0.09 Å beneath it as cut"}, "method": {"name": "r²SCAN+U (U = 1.7 eV on Mn) on a slab, with HSE06 for the band edges that are marked so", "program": "dft", "known_error": "Magnets with a gap are untested, and on ten faces of other crystals ionisation energies were on average 0.8 eV too low in r²SCAN and 0.4 eV off in HSE06, and up to 1.7 and 1.1 too low. No slab in those tests had a U."}, "notes": ["The slab was started in the crystal's magnetic order, and no other was tried at the face.", "The band edges are the crystal's own, and leave out the face's states in the gap.", "The moments are sizes, for each element's outermost atoms, however deep those lie. Each is within a sphere whose radius is about 0.4 of its atom's shortest bond, so a change in that bond at the face changes the value by that alone.", "The cut breaks 9.6 Ba–O (2.79 to 3.27 Å) and 4.8 Mn–O (2.19 Å) bonds per nm², for the two new faces together.", "With a U, the d or f electrons at a face may have several states, and no other was sought.", "The slab is bare and stoichiometric. A learned potential (PET-OMat) chose its cut and starting positions, from which r²SCAN+U relaxed it, with its middle held. A reconstruction may have been missed.", "The remaining notes are on the crystal's structure and ground state.", "In our tests on oxides of divalent Mn or Ni, the gap in r²SCAN with a U was mostly too narrow, by up to 1.8 eV.", "r²SCAN+U can choose the wrong magnetic order, or give one to a crystal that really has none."], "caution": "Some of these results are doubtful; see the notes after them.", "values": {"surface_energy_J_per_m2": 0.31, "ionisation_energy_eV": 6.11, "electron_affinity_eV": 1.55, "ionisation_energy_hse06_eV": 6.81, "electron_affinity_hse06_eV": 1.21, "gap_at_face_eV": 4.16, "filled_surface_states_above_valence_top_eV": 0.4, "tensile_surface_stress_averaged_over_directions_N_per_m": 0.4, "outer_atoms_move_out_from_slab_middle_A": {"O": -0.09}, "moment_within_spheres_of_topmost_atoms_μB": {"Mn": 4.23}, "their_moment_within_spheres_in_the_crystal_μB": {"Mn": 4.19}}, "structure": {"cell": {"a": 5.475, "b": 7.21, "c": 7.609, "alpha": 102.42, "beta": 90.58, "gamma": 93.63}, "sites": [["Ba", "2i", 0.2224, 0.2712, 0.4342], ["Mn", "2i", 0.2057, 0.1224, 0.8971], ["P", "2i", 0.2856, 0.6766, 0.9025], ["P", "2i", 0.2871, 0.7681, 0.2929], ["O", "2i", 0.0656, 0.8899, 0.3059], ["O", "2i", 0.0944, 0.8268, 0.9013], ["O", "2i", 0.2274, 0.4945, 0.7692], ["O", "2i", 0.2667, 0.6245, 0.0988], ["O", "2i", 0.2797, 0.6483, 0.4333], ["O", "2i", 0.4577, 0.2304, 0.1074], ["O", "2i", 0.4742, 0.1089, 0.698]], "relaxed_in": "r²SCAN+U (U = 1.7 eV on Mn)", "starting_structure": "a calculated one from the Materials Project", "slab": {"atoms": 132, "thickness_A": 21.1, "surface_cell": {"a": 9.33, "b": 9.42, "gamma": 108.5}}}, "ground_state": {"method": "r²SCAN+U", "program": "dft", "energy_above_hull_meV_per_atom": 0, "magnetic_order": "antiferromagnetic"}, "notes_on_the_results": {"notes": ["The surface stress isn't converged with thickness: a thinner slab gives 0.2 N/m."]}, "run_times": {"this_property": ["The learned potential PET-OMat, first guess at the structure, which DFT may not use (44 atoms): 13 s on 4 vCPUs (AMD EPYC).", "The learned potential PET-OMat, screening and relaxations of candidate slabs, 4 runs: from 3.7 min (at most 96 atoms, 1 face) to 25 min (at most 200 atoms, 8 faces) on 16 vCPUs (AMD EPYC), summing to 44 min.", "r²SCAN+U relaxation in a fixed cell, 6 runs (4 k-points, spin-polarised, cell with vacuum): from 98 s (88 atoms, 7 steps) to 3.2 min (132 atoms, 7 steps) on 16 vCPUs (AMD EPYC), summing to 15 min.", "r²SCAN+U single point, 12 runs (spin-polarised): from 21 s (44 atoms, 30 k-points) to 2.7 min (132 atoms, 9 k-points, cell with vacuum) on 16 vCPUs, summing to 16 min.", "r²SCAN+U single point with band energies, 5 runs (spin-polarised): from 13 s (44 atoms, 8 k-points, bands at 1 k-point) to 8.0 min (132 atoms, 6 k-points, bands at 14 k-points, cell with vacuum) on 16 vCPUs, summing to 19 min.", "HSE06 single point with band energies (44 atoms, 8 k-points, bands at 1 k-point, spin-polarised): 60 s on 16 vCPUs (AMD EPYC).", "HSE06 single point, 3 runs (88 atoms, 4 k-points, spin-polarised, cell with vacuum): 4.8 to 5.7 min each on 16 vCPUs (AMD EPYC), summing to 15 min.", "Together these used 29 vCPU-hours.", "These runs were for 3 cuts of its faces together."]}}